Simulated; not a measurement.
{"step": "CH3CHCHC* → CH2CHCHC* + H*", "face": "Ru(0001)", "about": "Part of a network of reactions for the thermal atomic layer deposition of Ru on itself. The slab was cut from the crystal at rev-vdW-DF2's lattice (a = 2.711, c = 4.276 Å), and is 6.4 Å thick, with its lowest 50% of atoms held. In rev-vdW-DF2's tests of this slab with Cl, CO and an adatom, a finer k-mesh than the energies' moved an energy of adsorption by up to 0.01 eV (0.5%), a wider cell (where the site was the same) by 0.01 eV (0.6%), and more held layers by 0.07 eV (3.3%), where the percentages are of those energies' mean size.", "method": "Plane-wave PAW DFT in our DFT code. rev-vdW-DF2 made the structures and vibrations, from starts that learned potentials proposed, and r²SCAN+rVV10, optB88-vdW and RPBE are single points on those structures. optB88-vdW is close kin to rev-vdW-DF2, so their agreement shows little, and RPBE has no dispersion, so it binds large fragments too weakly. A star marks what is adsorbed. Each fragment is alone in its cell on a clean face, where a film that grows is crowded and rough. Energies are electronic, with no zero-point energy unless they say so. The slab is Ru64, with its lowest 32 atoms held, in a cell of 1.02 nm² by 22.5 Å, with a dipole correction. Its k-mesh is 2×2 shifted for structures and 3×3 shifted for energies, which are extrapolated from a Gaussian smearing of 0.2 eV. Each energy had a search for lower electronic states. rev-vdW-DF2's also tested for a magnet, and the other methods have spin only where it found one. Wavenumbers are with the slab held still, so by the reduced mass the stretch of a bond to one of its atoms is too low, by up to about half where that atom is much the lighter. Reactants and products are each at their lowest found, and apart, from runs that aren't among those timed here. Atoms count as bonded within 1.22 times the sum of their covalent radii plus 0.1 Å, and hollows of different stacking aren't told apart.", "search": "The learned potential PET-MAD began 18 scans and 40 guesses with the bonds half made, and refined the lowest, which it also tried at 24 other places. Another learned potential climbed from 32 copies of the lowest tops. DFT tried 3 of the lowest paths, and a lower one may exist. Moves between sites and conformers are taken to be faster than the step. One calculator jumped between all these structures, which is the likely cause of any warning on its trajectory's energy.", "known_errors": ["Against 15 barriers of small molecules on Ru, Rh, Ir and NiAl, derived from measurements (three are those of functionals that match molecular beams, one of them RPBE), the mean absolute error was 0.41 eV (46% of the mean size) in rev-vdW-DF2, 0.50 (55%) in r²SCAN+rVV10, 0.35 (39%) in optB88-vdW and 0.16 (18%) in RPBE. On average rev-vdW-DF2 put the 7 from the gas 0.56 eV (77%) too low, the 5 splittings on the surface 0.29 eV (31%) too low and the 3 recombinations 0.28 eV (22%) too high. In rev-vdW-DF2, 29 differences between them of over 0.2 eV (0.87 on average) were 58% off, and 86% had the right sign. So rev-vdW-DF2 missed our pass mark (0.2 eV and 25%, with differences under 50% off and 85% right in sign). RPBE met it. Trends between faces are barely tested. No measured case had a halogen, a precursor or a large ligand, or was on Mo or a silicide.", "A random 162 steps were searched again on PET-MAD alone, about three times as hard and from another seed. In rev-vdW-DF2 its top was over 0.1 eV lower (about 14% of a typical barrier) in 24, and that much higher in 11. Only 10 of the lower ones were converged saddles that lead to the products, and those were at most 0.5 eV lower.", "As a test of the program alone, VASP made r²SCAN+rVV10 single points on the same structures for 1099 steps of smaller fragments without spin. Its barriers differed from our DFT code's by a mean 0.004 eV (0.6% of their mean size), and by at most 0.03."], "outcome": "The top is a saddle that was converged on DFT's forces, with a negative curvature along its mode. DFT relaxations from its two sides gave the structures before and after it. Those could stop at 0.05 eV/Å, so either may be a shelf and no true minimum.", "top_above_the_reactants_eV": {"rev-vdW-DF2": 0.35, "r²SCAN+rVV10": 0.37, "optB88-vdW": 0.43, "RPBE": 0.48, "range": "0.13 eV, 32% of their mean size (0.08 eV without RPBE)"}, "reaction_energy_eV": {"rev-vdW-DF2": -0.43, "r²SCAN+rVV10": -0.46, "optB88-vdW": -0.36, "RPBE": -0.26, "range": "0.20 eV, 53% of their mean size (0.10 eV without RPBE)", "signs": "agree"}, "rates": {"about": "By transition-state theory, at kT/h over the highest in free energy of the top and the two sides, with no tunnelling, diffusion or count of equivalent paths. Where two fragments meet, a constant is per site, and is to be multiplied by both coverages. The adsorbate's atoms vibrate harmonically on a rigid slab, with imaginary modes and those under 50 cm⁻¹ raised to that, which understates the entropy of what is loosely bound.", "°C": [200, 300, 400], "forward": {"rev-vdW-DF2_zero_point_change_to_the_top_eV": -0.12, "rev-vdW-DF2_prefactor_over_the_top_at_300_°C_per_s": "1.7e+12", "log10_rate_constant_per_s": {"rev-vdW-DF2": [9.7, 10.2, 10.5], "r²SCAN+rVV10": [9.5, 10.0, 10.4], "optB88-vdW": [8.8, 9.4, 9.9], "RPBE": [8.3, 9.0, 9.5], "range": [1.4, 1.2, 1.0], "range_without_RPBE": [0.9, 0.8, 0.6]}}, "backward": {"rev-vdW-DF2_zero_point_change_to_the_top_eV": 0.0, "rev-vdW-DF2_prefactor_over_the_top_at_300_°C_per_s": "6.6e+12", "log10_rate_constant_per_s": {"rev-vdW-DF2": [4.5, 6.0, 7.0], "r²SCAN+rVV10": [4.0, 5.5, 6.7], "optB88-vdW": [4.3, 5.8, 6.9], "RPBE": [4.9, 6.3, 7.3], "range": [0.9, 0.8, 0.6], "range_without_RPBE": [0.5, 0.5, 0.3]}}}, "in_rev-vdW-DF2": {"apart": {"CH3CHCHC*": "C to 3 Ru; C to 1 Ru (×2)", "CH2CHCHC*": "C to 3 Ru; C to 1 Ru (×3)", "H*": "H to 3 Ru"}, "along_the_path": {"before": {"eV_against_the_top_on_the_structures_mesh": -0.01, "parting_C6–H8_Å": 1.23, "bonded": "C to 3 Ru; C to 1 Ru (×3); H to 1 Ru"}, "top": {"eV_against_the_top_on_the_structures_mesh": 0.0, "parting_C6–H8_Å": 1.38, "bonded": "C to 3 Ru; C to 1 Ru (×3); H to 1 Ru"}, "after": {"eV_against_the_top_on_the_structures_mesh": -0.56, "parting_C6–H8_Å": 2.42, "bonded": "C to 3 Ru; C to 1 Ru (×3); H to 3 Ru"}}, "at_the_top": {"bonds_to_the_slab_Å": {"C1–Ru(s)": [2.0, 2.02, 2.12], "C2–Ru(s)": [2.17], "C4–Ru(s)": [2.33], "C6–Ru(s)": [2.3], "H8–Ru(s)": [1.75]}, "own_bonds_Å": {"C1–C2": 1.43, "C2–H3": 1.1, "C2–C4": 1.47, "C4–H5": 1.1, "C4–C6": 1.46, "C6–H7": 1.1, "C6–H8": 1.38, "C6–H9": 1.1}, "bader_charge_e": -0.62, "bader_charges_e": {"C1": -0.51, "C2": -0.09, "H3": 0.06, "C4": -0.1, "H5": 0.04, "C6": -0.09, "H7": 0.06, "H8": -0.04, "H9": 0.06}, "work_function_eV": {"clean": 5.3, "with_it": 4.57}, "d_band_centre_of_the_bonded_atoms_when_clean_eV": -1.46, "largest_move_of_a_slab_atom_Å": 0.19, "wavenumbers_cm-1": "577i 116 165 256 299 338 441 471 494 547 646 765 862 908 947 1108 1119 1139 1186 1303 1342 1401 1641 2984 2990 3022 3064", "structure_Å": "C1 0.00 0.00 1.27; C2 0.17 1.17 2.08; H3 -0.64 1.54 2.72; C4 1.46 1.86 2.18; H5 1.37 2.90 2.53; C6 2.75 1.23 2.45; H7 3.41 1.84 3.08; H8 3.70 1.07 1.47; H9 2.70 0.18 2.76; Ru(s) -1.46 -0.75 0.11; Ru(s) 1.37 -0.79 0.05; Ru(s) -0.06 1.68 -0.01; Ru(s) 2.66 1.65 0.19"}}, "run_times": ["a search for a fragment's poses with the learned potential PET-MAD (73 atoms): 125 s on 16 vCPUs (AMD EPYC).", "a search for a step's saddles with the learned potential PET-MAD (73 atoms): 284 s on 16 vCPUs (AMD EPYC).", "rev-vdW-DF2 search for a saddle and its ends in our DFT code, with the learned potential PET-MAD choosing the steps, 2 runs (73 atoms): 243 to 284 s each on 16 vCPUs (AMD EPYC).", "rev-vdW-DF2 relaxation of a slab in our DFT code (64 atoms): 29 s on 16 vCPUs (AMD EPYC).", "rev-vdW-DF2 single point on a slab in our DFT code, with a search for lower electronic states, 3 runs (64 to 73 atoms): 16 to 310 s each on 16 vCPUs (AMD EPYC).", "r²SCAN+rVV10 single point on a slab in our DFT code, with a search for lower electronic states, 2 runs (64 to 73 atoms): 130 to 140 s each on 16 vCPUs (AMD EPYC).", "optB88-vdW single point on a slab in our DFT code, with a search for lower electronic states, 2 runs (64 to 73 atoms): 32 to 40 s each on 16 vCPUs (AMD EPYC).", "RPBE single point on a slab in our DFT code, with a search for lower electronic states, 2 runs (64 to 73 atoms): 24 to 34 s each on 16 vCPUs (AMD EPYC).", "searches for saddles and their ends with a learned potential, and not DFT (73 atoms): 8 s on one shared H100.", "rev-vdW-DF2 force constants of an adsorbate by finite differences in our DFT code, 2 runs (73 atoms): 274 to 388 s each on 16 vCPUs (AMD EPYC)."]}